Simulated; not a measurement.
{"material": "amorphous Ti₀.₈Al₀.₂O₁.₉ on monolayer MoSe₂", "family": "amorphous insulators on monolayer channels", "design": {"channel": "MoSe2", "host": "Ti", "guest": "Al", "share": 0.2, "nitrogen": 0}, "what": "one periodic stack of amorphous Ti₀.₈Al₀.₂O₁.₉ and monolayer MoSe₂, with two interfaces", "formula": "Al8Mo12Ti32H8O80Se24", "method": "A stack is periodic, with one perfect trigonal prismatic sheet of 12 formula units between the two faces of a film of the insulator. The film was melted and quenched alone by the learned potential PET-MAD, with every mass set to 25 u, and four hydrogens on each face, which extra anions balance (two H₂O in an oxide). Restraints kept it within 21 Å, the anions apart, and each hydrogen on an anion near its face. That potential, with D3's dispersion, laid the sheet on the film and set the stack's height. Then r²SCAN+rVV10 relaxed its atoms for up to about eight steps at Γ, and r²SCAN at one other k-point lined up the sheet and the film's middle by the potentials at their atoms. The insulator's edges are medians over 6 cells of the glass alone, which PET-MAD quenched and r²SCAN relaxed. They are from PBE0 with 1/ε∞ of exact exchange, in one snapshot of PET-MAD's zero-point and 300 K vibrations. The sheet is cut from the 2H crystal, as r²SCAN+rVV10 relaxes that. Its edges are the free sheet's in HSE06, each moved as spin–orbit coupling moves r²SCAN's. The code is our DFT code, but for the crystal, the spin–orbit shifts and the glass's ε∞, which are VASP's.", "check_against_measurements": {"summary": "This method failed its check, against 20 barriers for holes by photoemission on MoS₂ and WS₂ of one or more layers. A change of insulator was 1.31 eV off (root mean square), where 0.5 was allowed and predicting no change gives 1.28. The values were 1.0 eV off, and the worst, one each of TiO₂ and ZnO, 2.5 eV. Three changes of channel on silica were 0.95 eV off, against 0.57. Six conduction edges by internal photoemission were from 0.4 eV too low to 1.4 eV too high. These figures are from before hydrogen was tethered to the anions in the melt. The channel's gap, which the barrier for electrons subtracts, is unchecked, as are the density, the permittivity and the bonds.", "properties": {}}, "caveats": ["The barriers rest on the dipoles of the film's faces, which the potential and the assumed amount of hydrogen set, and the standard errors leave that out. The potential feels no long-range field, and nothing keeps a film unpolarised. So a stack's barriers are for the film's middle, between faces whose own can differ by 2 eV. An insulator that is grown on a sheet may meet it quite differently, and its screening of the sheet's gap isn't included.", "A stack has a gap if r²SCAN gives it over 0.3 eV at its one k-point. The others are averaged in, and the mean is unsound if they are the majority.", "By our own rule, a cell is partly crystallised if its cations' strongest Bragg peak is over half a perfect crystal's. Glassy ones have 0.15 to 0.4 of it, and some lie between.", "The hybrid's gaps of these glasses can miss those of real films by about 2 eV either way. Silica's is 9.9 eV against a measured 8.9 (Afanas'ev and Stesmans, 2000).", "The quick quench leaves defects in some films, such as molecules of water, or silicon with under four anions."], "this_stack": {"electron_barrier_ev": 0.083, "hole_barrier_ev": 2.837, "r2scan_gap_at_one_k_point_ev": 1.229}, "mean_of_all_stacks": {"electron_barrier_ev": 0.104, "hole_barrier_ev": 2.815, "percent_with_a_gap": 100.0}, "partly_crystallised": false, "strongest_bragg_peak_of_the_cations": 0.259, "closest_pair_across_without_hydrogen": {"atoms": "Se–O", "angstrom": 2.95}, "hydrogens_on_no_anion": 0, "oxygens_with_two_or_more_hydrogens": 0, "quench_ps": 14.4, "structure_from_learned_potential": {"lattice_angstrom": [[11.46, 0.0, 0.0], [-5.73, 9.924, 0.0], [0.0, 0.0, 24.541]], "sites_fractional": [["Mo", 0.1596, 0.6538, 0.0652], ["Se", 0.8267, 0.3208, 0.9976], ["Se", 0.826, 0.3209, 0.1331], ["Mo", 0.3258, 0.9864, 0.0655], ["Se", 0.9924, 0.6532, 0.9976], ["Se", 0.992, 0.6529, 0.1318], ["Mo", 0.1594, 0.1542, 0.0651], ["Se", 0.8259, 0.82, 0.9978], ["Se", 0.8269, 0.8211, 0.1328], ["Mo", 0.3261, 0.4872, 0.0655], ["Se", 0.9927, 0.1544, 0.9979], ["Se", 0.993, 0.1538, 0.1327], ["Mo", 0.494, 0.821, 0.0646], ["Se", 0.1587, 0.4863, 0.9984], ["Se", 0.1595, 0.488, 0.1329], ["Mo", 0.4927, 0.3207, 0.0662], ["Se", 0.1594, 0.9872, 0.9976], ["Se", 0.159, 0.9872, 0.1321], ["Mo", 0.6594, 0.6544, 0.0658], ["Se", 0.3269, 0.3207, 0.998], ["Se", 0.3255, 0.3203, 0.1331], ["Mo", 0.8267, 0.9874, 0.0652], ["Se", 0.4928, 0.6531, 0.9977], ["Se", 0.4925, 0.655, 0.1328], ["Mo", 0.6611, 0.1542, 0.0653], ["Se", 0.326, 0.8205, 0.9975], ["Se", 0.3282, 0.8205, 0.1317], ["Mo", 0.8257, 0.4865, 0.0653], ["Se", 0.4924, 0.1528, 0.9992], ["Se", 0.494, 0.1536, 0.1324], ["Mo", 0.9925, 0.82, 0.0651], ["Se", 0.6585, 0.4873, 0.9991], ["Se", 0.6598, 0.4878, 0.1334], ["Mo", 0.9924, 0.3203, 0.0657], ["Se", 0.661, 0.9882, 0.9975], ["Se", 0.6597, 0.987, 0.1324], ["O", 0.2645, 0.7927, 0.4018], ["O", 0.7922, 0.5816, 0.8801], ["O", 0.8028, 0.2843, 0.5829], ["Ti", 0.8782, 0.5883, 0.8181], ["Ti", 0.1211, 0.4982, 0.8237], ["Ti", 0.2712, 0.9167, 0.2799], ["Ti", 0.4708, 0.2097, 0.3231], ["O", 0.9796, 0.7829, 0.5788], ["O", 0.2772, 0.8808, 0.5999], ["Ti", 0.7426, 0.9688, 0.4214], ["O", 0.5548, 0.0514, 0.5673], ["O", 0.515, 0.564, 0.6307], ["O", 0.2541, 0.5721, 0.8746], ["Ti", 0.9223, 0.5617, 0.3535], ["O", 0.3063, 0.3194, 0.5702], ["Ti", 0.8223, 0.6548, 0.5407], ["O", 0.2604, 0.037, 0.7348], ["O", 0.7049, 0.7703, 0.4081], ["O", 0.406, 0.0235, 0.3407], ["O", 0.8423, 0.4059, 0.3928], ["Al", 0.1234, 0.2315, 0.5789], ["O", 0.4361, 0.3367, 0.8087], ["Ti", 0.1785, 0.1164, 0.6976], ["Ti", 0.7031, 0.3612, 0.5506], ["O", 0.7527, 0.5718, 0.4721], ["O", 0.5159, 0.0239, 0.435], ["O", 0.574, 0.3644, 0.2823], ["Ti", 0.6165, 0.6352, 0.6887], ["O", 0.3071, 0.2934, 0.7026], ["O", 0.2409, 0.4523, 0.3535], ["Ti", 0.871, 0.9981, 0.6564], ["O", 0.3775, 0.8183, 0.5147], ["O", 0.6546, 0.6865, 0.54], ["Ti", 0.7403, 0.4511, 0.7153], ["O", 0.492, 0.0673, 0.6683], ["O", 0.0035, 0.3155, 0.8265], ["Ti", 0.5984, 0.4313, 0.4363], ["O", 0.4658, 0.619, 0.7339], ["O", 0.2701, 0.6817, 0.6639], ["Ti", 0.3517, 0.6962, 0.7267], ["Al", 0.8173, 0.7086, 0.4238], ["Ti", 0.0247, 0.9892, 0.4701], ["O", 0.1431, 0.887, 0.325], ["O", 0.4239, 0.7084, 0.3805], ["Al", 0.5215, 0.9745, 0.5017], ["Ti", 0.4864, 0.5034, 0.5597], ["Ti", 0.1017, 0.236, 0.8079], ["O", 0.6316, 0.9373, 0.3643], ["O", 0.857, 0.584, 0.2869], ["O", 0.0119, 0.9308, 0.6748], ["O", 0.5195, 0.1479, 0.7855], ["O", 0.1603, 0.8021, 0.2262], ["Al", 0.2107, 0.5021, 0.5167], ["O", 0.5797, 0.4761, 0.725], ["Ti", 0.3308, 0.7557, 0.581], ["Ti", 0.6505, 0.8358, 0.5575], ["O", 0.0797, 0.7592, 0.6809], ["Ti", 0.9869, 0.4462, 0.5815], ["O", 0.1764, 0.5194, 0.4503], ["O", 0.3604, 0.1051, 0.5234], ["O", 0.675, 0.5045, 0.5724], ["O", 0.6566, 0.1968, 0.3344], ["O", 0.7656, 0.8183, 0.6957], ["Ti", 0.4161, 0.0274, 0.7371], ["Ti", 0.4092, 0.0887, 0.5929], ["O", 0.7869, 0.15, 0.429], ["O", 0.6067, 0.3139, 0.889], ["O", 0.9708, 0.717, 0.3985], ["O", 0.6509, 0.925, 0.4935], ["Ti", 0.6727, 0.1588, 0.6366], ["O", 0.0838, 0.3524, 0.5524], ["O", 0.6673, 0.3095, 0.4805], ["O", 0.7625, 0.0777, 0.6628], ["Al", 0.5552, 0.67, 0.3698], ["O", 0.1321, 0.162, 0.8678], ["O", 0.5436, 0.2834, 0.3945], ["Ti", 0.1189, 0.8786, 0.6227], ["Al", 0.1448, 0.8478, 0.3942], ["O", 0.7203, 0.3044, 0.6845], ["O", 0.3775, 0.8305, 0.293], ["O", 0.8965, 0.8134, 0.4853], ["O", 0.5108, 0.7977, 0.6012], ["Al", 0.564, 0.2973, 0.8206], ["Ti", 0.3113, 0.3569, 0.3802], ["O", 0.0441, 0.1515, 0.6398], ["O", 0.8168, 0.9368, 0.5899], ["O", 0.0092, 0.4756, 0.6503], ["O", 0.3331, 0.2447, 0.3346], ["O", 0.1756, 0.5918, 0.7553], ["O", 0.9046, 0.7484, 0.7839], ["O", 0.9234, 0.0185, 0.4221], ["O", 0.0872, 0.5844, 0.3442], ["Ti", 0.2295, 0.5974, 0.3863], ["Ti", 0.398, 0.4148, 0.7553], ["Ti", 0.6804, 0.5384, 0.3012], ["O", 0.6007, 0.6398, 0.3042], ["Al", 0.0836, 0.6081, 0.6974], ["Ti", 0.705, 0.2404, 0.4104], ["O", 0.4835, 0.3886, 0.4981], ["O", 0.556, 0.2587, 0.5984], ["O", 0.7794, 0.6135, 0.6735], ["Ti", 0.3078, 0.2265, 0.5067], ["O", 0.7223, 0.4231, 0.7923], ["O", 0.89, 0.5214, 0.5486], ["O", 0.4058, 0.8621, 0.7514], ["O", 0.1083, 0.1128, 0.528], ["O", 0.9235, 0.5615, 0.7353], ["O", 0.4843, 0.4968, 0.4009], ["O", 0.2441, 0.0714, 0.6271], ["O", 0.2454, 0.2642, 0.4439], ["O", 0.0188, 0.5713, 0.8424], ["O", 0.3798, 0.5617, 0.533], ["O", 0.7244, 0.5536, 0.3752], ["O", 0.1664, 0.5992, 0.5604], ["Ti", 0.4482, 0.9027, 0.3766], ["O", 0.3665, 0.1006, 0.2522], ["O", 0.0612, 0.1243, 0.7501], ["Ti", 0.9167, 0.7591, 0.711], ["O", 0.244, 0.4061, 0.7913], ["O", 0.1532, 0.9722, 0.4381], ["H", 0.6661, 0.1233, 0.3204], ["H", 0.0689, 0.7439, 0.2386], ["H", 0.3565, 0.745, 0.2776], ["H", 0.3283, 0.144, 0.2312], ["H", 0.1666, 0.1012, 0.8645], ["H", 0.7235, 0.4914, 0.893], ["H", 0.3145, 0.5369, 0.8774], ["H", 0.5354, 0.2749, 0.9153]]}, "structure_after_r2scan": {"lattice_angstrom": [[11.46, 0.0, 0.0], [-5.73, 9.924, 0.0], [0.0, 0.0, 24.541]], "sites_fractional": [["Mo", 0.149, 0.6423, 0.0648], ["Se", 0.8161, 0.3095, 0.9966], ["Se", 0.8151, 0.3087, 0.1326], ["Mo", 0.3145, 0.9742, 0.0648], ["Se", 0.982, 0.6418, 0.9969], ["Se", 0.981, 0.641, 0.1319], ["Mo", 0.1486, 0.1426, 0.0645], ["Se", 0.8151, 0.8083, 0.9969], ["Se", 0.8156, 0.8092, 0.1327], ["Mo", 0.315, 0.4753, 0.065], ["Se", 0.982, 0.1426, 0.9968], ["Se", 0.9819, 0.142, 0.1324], ["Mo", 0.4827, 0.8094, 0.0638], ["Se", 0.148, 0.4748, 0.9973], ["Se", 0.1484, 0.4757, 0.1327], ["Mo", 0.4816, 0.3093, 0.0655], ["Se", 0.1482, 0.9753, 0.9969], ["Se", 0.1483, 0.976, 0.1321], ["Mo", 0.6487, 0.6427, 0.0651], ["Se", 0.316, 0.3094, 0.9972], ["Se", 0.3145, 0.3084, 0.133], ["Mo", 0.8156, 0.9754, 0.0646], ["Se", 0.4818, 0.6413, 0.9969], ["Se", 0.4818, 0.6432, 0.1324], ["Mo", 0.6502, 0.1425, 0.0643], ["Se", 0.3147, 0.8084, 0.9964], ["Se", 0.3178, 0.8088, 0.1317], ["Mo", 0.8148, 0.475, 0.0647], ["Se", 0.4809, 0.1415, 0.9982], ["Se", 0.4834, 0.1416, 0.1319], ["Mo", 0.9815, 0.8085, 0.0647], ["Se", 0.6473, 0.4757, 0.9982], ["Se", 0.6491, 0.4763, 0.1331], ["Mo", 0.9816, 0.3088, 0.0649], ["Se", 0.65, 0.9762, 0.9963], ["Se", 0.6488, 0.9754, 0.132], ["O", 0.2638, 0.797, 0.4029], ["O", 0.7941, 0.5689, 0.8813], ["O", 0.8024, 0.2906, 0.5793], ["Ti", 0.8838, 0.5849, 0.8201], ["Ti", 0.1349, 0.5012, 0.8251], ["Ti", 0.2672, 0.918, 0.2803], ["Ti", 0.4673, 0.2118, 0.3226], ["O", 0.9814, 0.7874, 0.5807], ["O", 0.2805, 0.8833, 0.5988], ["Ti", 0.7428, 0.9739, 0.4207], ["O", 0.5576, 0.0553, 0.5664], ["O", 0.515, 0.5677, 0.6312], ["O", 0.2737, 0.5928, 0.8714], ["Ti", 0.9221, 0.5656, 0.3545], ["O", 0.3088, 0.3232, 0.571], ["Ti", 0.8251, 0.6619, 0.5419], ["O", 0.2607, 0.0332, 0.7325], ["O", 0.7047, 0.7741, 0.4099], ["O", 0.4015, 0.0266, 0.3426], ["O", 0.8365, 0.4072, 0.3918], ["Al", 0.1259, 0.2327, 0.581], ["O", 0.4434, 0.3336, 0.8062], ["Ti", 0.175, 0.1173, 0.6994], ["Ti", 0.7039, 0.3698, 0.5488], ["O", 0.7501, 0.5741, 0.4735], ["O", 0.5185, 0.0305, 0.4349], ["O", 0.5751, 0.3699, 0.2845], ["Ti", 0.6198, 0.6473, 0.6879], ["O", 0.3109, 0.2933, 0.7018], ["O", 0.2428, 0.4588, 0.3528], ["Ti", 0.8631, 0.9986, 0.6535], ["O", 0.3793, 0.8209, 0.5134], ["O", 0.6572, 0.691, 0.5413], ["Ti", 0.7435, 0.4605, 0.7142], ["O", 0.4929, 0.0735, 0.6663], ["O", 0.0201, 0.3197, 0.8323], ["Ti", 0.5991, 0.4342, 0.4359], ["O", 0.4704, 0.6202, 0.7347], ["O", 0.2737, 0.6748, 0.6621], ["Ti", 0.3557, 0.6946, 0.7257], ["Al", 0.8162, 0.7111, 0.4251], ["Ti", 0.0233, 0.9924, 0.4715], ["O", 0.1411, 0.891, 0.3262], ["O", 0.4242, 0.7136, 0.3821], ["Al", 0.5229, 0.9779, 0.5011], ["Ti", 0.4865, 0.505, 0.5608], ["Ti", 0.1184, 0.2412, 0.8135], ["O", 0.6316, 0.9418, 0.3639], ["O", 0.8582, 0.5906, 0.2888], ["O", 0.0091, 0.922, 0.6786], ["O", 0.525, 0.1459, 0.7821], ["O", 0.1602, 0.7976, 0.2285], ["Al", 0.2125, 0.5018, 0.5172], ["O", 0.5852, 0.4805, 0.7225], ["Ti", 0.3332, 0.7567, 0.5796], ["Ti", 0.6534, 0.8412, 0.5568], ["O", 0.1005, 0.7626, 0.6814], ["Ti", 0.9871, 0.4489, 0.5795], ["O", 0.1781, 0.5213, 0.4509], ["O", 0.3604, 0.1079, 0.5224], ["O", 0.6792, 0.5117, 0.5756], ["O", 0.6531, 0.197, 0.3332], ["O", 0.7354, 0.8339, 0.6857], ["Ti", 0.4168, 0.0265, 0.7347], ["Ti", 0.4073, 0.091, 0.5921], ["O", 0.7866, 0.1539, 0.4298], ["O", 0.6153, 0.3045, 0.8859], ["O", 0.9701, 0.7201, 0.4002], ["O", 0.6502, 0.9267, 0.4923], ["Ti", 0.6716, 0.1656, 0.6326], ["O", 0.0857, 0.3533, 0.5535], ["O", 0.6686, 0.3144, 0.479], ["O", 0.7672, 0.0909, 0.658], ["Al", 0.555, 0.6744, 0.3715], ["O", 0.1602, 0.1791, 0.8736], ["O", 0.54, 0.2843, 0.3949], ["Ti", 0.1234, 0.8825, 0.6238], ["Al", 0.1434, 0.8515, 0.3951], ["O", 0.7204, 0.3171, 0.68], ["O", 0.3786, 0.8364, 0.2947], ["O", 0.8967, 0.8157, 0.4866], ["O", 0.5128, 0.8035, 0.6], ["Al", 0.5712, 0.2938, 0.8184], ["Ti", 0.3116, 0.3627, 0.3802], ["O", 0.0503, 0.1503, 0.6424], ["O", 0.8252, 0.9506, 0.5844], ["O", 0.0084, 0.474, 0.6487], ["O", 0.3314, 0.2492, 0.3351], ["O", 0.1804, 0.5879, 0.754], ["O", 0.918, 0.7492, 0.789], ["O", 0.9244, 0.0226, 0.423], ["O", 0.0872, 0.5884, 0.3454], ["Ti", 0.23, 0.6011, 0.387], ["Ti", 0.4059, 0.4147, 0.7541], ["Ti", 0.6807, 0.5444, 0.3015], ["O", 0.6005, 0.6448, 0.3061], ["Al", 0.0927, 0.6046, 0.6957], ["Ti", 0.7009, 0.2399, 0.4093], ["O", 0.4862, 0.3923, 0.4994], ["O", 0.5559, 0.2614, 0.5952], ["O", 0.7921, 0.6393, 0.6796], ["Ti", 0.309, 0.2306, 0.5062], ["O", 0.7278, 0.4237, 0.7898], ["O", 0.8928, 0.5291, 0.5479], ["O", 0.4068, 0.8607, 0.7484], ["O", 0.1109, 0.1173, 0.5289], ["O", 0.9338, 0.5694, 0.7336], ["O", 0.4835, 0.501, 0.402], ["O", 0.243, 0.0717, 0.6258], ["O", 0.2474, 0.2725, 0.4447], ["O", 0.0258, 0.5686, 0.8412], ["O", 0.3825, 0.5678, 0.5341], ["O", 0.7232, 0.5576, 0.3761], ["O", 0.1663, 0.6006, 0.5589], ["Ti", 0.4458, 0.9057, 0.3766], ["O", 0.365, 0.1028, 0.2536], ["O", 0.0724, 0.1274, 0.7554], ["Ti", 0.9462, 0.7555, 0.7168], ["O", 0.2541, 0.4086, 0.7922], ["O", 0.152, 0.9769, 0.4388], ["H", 0.6568, 0.1187, 0.3207], ["H", 0.0665, 0.7363, 0.2373], ["H", 0.362, 0.7534, 0.278], ["H", 0.3336, 0.1442, 0.2276], ["H", 0.223, 0.1472, 0.878], ["H", 0.7273, 0.4784, 0.895], ["H", 0.3339, 0.5644, 0.8857], ["H", 0.5554, 0.245, 0.9133]]}, "definitions": "The barrier for holes is the channel's valence edge less the insulator's, and that for electrons is the insulator's conduction edge less the channel's. By our own rule, the glass's valence edge passes over one filled level for every 20 anions, which in oxides usually puts it 0.2 to 0.7 eV under the highest, and with nitrogen can put it further. Its conduction edge passes over up to as many empty levels that are spread over fewer than ten atoms.", "run_times": ["r²SCAN and HSE06 on the channel in our DFT code, 2 runs (3 to 12 atoms): 10 to 58 s each on 16 vCPUs (AMD EPYC).", "melt, quench and vibrations of the glass with PET-MAD, 6 runs (116 atoms): 2,775 to 2,867 s each on 4 vCPUs (AMD EPYC).", "r²SCAN relaxation of the glass in our DFT code, 6 runs (116 atoms): 217 to 786 s each on 16 vCPUs (AMD EPYC, Intel Xeon).", "levels of the glass in our DFT code, once with HSE06 and twice with dielectric-dependent PBE0, 6 runs (116 atoms): 371 to 501 s each on 16 vCPUs (AMD EPYC, Intel Xeon).", "melt and quench of the film with PET-MAD, 16 runs (128 atoms): 1,087 to 7,118 s each on 4 vCPUs (AMD EPYC, Intel Xeon).", "relaxation of the sheet on the film with PET-MAD and D3, 16 runs (164 atoms): 238 to 1,160 s each on 4 vCPUs (AMD EPYC, Intel Xeon).", "r²SCAN+rVV10 relaxation of the stack in our DFT code, 16 runs (164 atoms): 81 to 197 s each on 16 vCPUs (AMD EPYC, Intel Xeon)."]}